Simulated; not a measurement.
{"formula": "Sr8As5H", "space_group": "I-4", "property": "electric field gradients and quadrupole couplings", "method": {"name": "r²SCAN+rVV10", "program": "dft", "known_error": "In our tests on 74 crystals, 83 quadrupole couplings of various elements lay typically 10% from the measured ones, and within 25% four times in five, though small ones can be far off."}, "notes": ["The gradients are for atoms at rest. Vzz is the tensor's principal value of largest size. A coupling is the size of eQVzz/h, for the isotope's tabulated quadrupole moment Q (Stone, IAEA, INDC(NDS)-0833, 2021). A site's number counts its element's sites in the structure's order.", "Our tests had no ²H.", "The remaining notes are on the crystal's structure and ground state.", "The gap in r²SCAN+rVV10 is typically 20 to 30% too narrow, by our tests."], "caution": "Some of these results are doubtful; see the notes after them.", "values": {"sites": {"Sr1": {"Vzz_1e21_V_per_m2": 7.6, "asymmetry": 0.46, "isotope": "87Sr", "quadrupole_coupling_size_MHz": 56.1, "highest_NQR_line_MHz": 9.18}, "Sr2": {"Vzz_1e21_V_per_m2": 5.5, "asymmetry": 0.18, "isotope": "87Sr", "quadrupole_coupling_size_MHz": 40.6, "highest_NQR_line_MHz": 6.74}, "As1": {"Vzz_1e21_V_per_m2": 6.04, "asymmetry": 0.0, "Vzz_axis": "along c", "isotope": "75As", "quadrupole_coupling_size_MHz": 45.4, "highest_NQR_line_MHz": 22.7}, "As2": {"Vzz_1e21_V_per_m2": 5.52, "asymmetry": 0.89, "Vzz_axis": "at 89° to its shortest bond (to Sr)", "isotope": "75As", "quadrupole_coupling_size_MHz": 41.5, "highest_NQR_line_MHz": 23.3}, "H": {"Vzz_1e21_V_per_m2": -0.049, "asymmetry": 0.0, "isotope": "2H", "quadrupole_coupling_size_MHz": 0.0034, "highest_NQR_line_MHz": 0.0025}}}, "structure": {"cell": {"a": 9.35, "c": 9.44}, "sites": [["Sr", "8g", 0.0671, 0.1798, 0.3036], ["Sr", "8g", 0.073, 0.3122, 0.9295], ["As", "2a", 0, 0, 0], ["As", "8g", 0.1313, 0.2494, 0.6178], ["H", "2c", 0, 0.5, 0.25]], "relaxed_in": "r²SCAN+rVV10", "starting_structure": "a calculated one from the Alexandria database"}, "ground_state": {"method": "r²SCAN+rVV10", "program": "dft", "energy_above_hull_meV_per_atom": 44, "magnetic_order": "none"}, "notes_on_the_results": {"notes": ["By Löwdin's projections, As1's p orbital along the axis of Vzz holds 1.32 electrons, and the two across it 1.37 each on average; As2's p orbital along the axis of Vzz holds 1.33 electrons, and the two across it 1.37 each on average. These counts move charge from anions to cations, so they compare only between sites with like neighbours, and to about 0.03 electron. In our tests an imbalance of under 0.2 electron followed the gradient poorly.", "Where the asymmetry is near 1, Vzz's sign and axis say little."]}, "run_times": {"this_property": ["r²SCAN+rVV10 single point with electric field gradients (14 atoms, 96 k-points): 17 s on 4 vCPUs (AMD EPYC).", "r²SCAN+rVV10 single point (14 atoms, 96 k-points): 64 s on 4 vCPUs (Intel Xeon).", "Together these used 5.4 vCPU-minutes."]}}